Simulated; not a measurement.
{"formula": "CoZnAs", "space_group": "P4/nmm", "property": "magnetic moments under pressure", "method": {"name": "r²SCAN, from cells of slightly less and more volume with the shape and atoms relaxed, at 0 K", "program": "dft", "known_error": "In our tests of r²SCAN on three strongly magnetic metals, the net moment's fall with pressure was within 12% of the measured one in two of them, but three times too small in YFe₂, and in 29 crystals whose d ln m/d ln V was 1 or more, another meta-GGA found no magnetic order in half, and typically differed by a factor of two in the rest."}, "notes": ["The remaining notes are on the crystal's structure and ground state.", "r²SCAN puts the magnetic metals Cr, Fe and Co too low in energy beside many of their compounds, so one that has been made can seem unstable, most of all where that element is among its competing phases.", "r²SCAN can give a metal moments that are too large, or that the real one lacks, and can choose the wrong order."], "caution": "The crystal's structure or ground state is in some doubt; see the notes after the results.", "values": {"log_moment_slope_with_log_volume": 2.68, "hydrostatic_bulk_modulus_GPa": 120}, "structure": {"origin_choice": 2, "cell": {"a": 3.925, "c": 5.496}, "sites": [["Co", "2a", 0.75, 0.25, 0], ["Zn", "2c", 0.25, 0.25, 0.296], ["As", "2c", 0.25, 0.25, 0.7468]], "relaxed_in": "r²SCAN", "starting_structure": "a calculated one, made by putting other elements into a structure from the Materials Project or the Crystallography Open Database and relaxing it with the learned potential PET-OMat"}, "ground_state": {"method": "r²SCAN", "program": "dft", "energy_above_hull_meV_per_atom": 33, "magnetic_order": "antiferromagnetic", "kind_of_order_is_decided_in_this_method": false}, "notes_on_the_results": {"notes": ["With 2% less and more volume (steps of 0.02 in ln V), and the shape and atoms relaxed, in the same magnetic order, the pressure changes by +2.54 and −2.26 GPa, which is a bulk modulus of 120 GPa. Each 1% of volume changes a by 0.38% and c by 0.24%.", "The integral of the spin density's size, which is 0.34 μB per atom, changes by −4.91% when squeezed and by +5.79% when stretched, so d ln m/d ln V is 2.68.", "The remaining notes are on the crystal's structure and ground state.", "The magnetic order is undecided, since the lowest states are too close to rank with confidence."]}, "run_times": {"this_property": ["r²SCAN relaxation in a fixed cell, 5 runs (12 atoms, 486 k-points, spin-polarised): from 11 s (1 step) to 28 s (4 steps) on 16 vCPUs, summing to 98 s."]}}